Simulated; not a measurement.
{"formula": "Mg5NiPd6", "space_group": "Immm", "property": "magnetic ground state among collinear orders", "method": {"name": "r²SCAN", "program": "dft", "known_error": "On metals of V to Ni other than oxides and halides in our tests, it told rightly whether a magnet has a net moment or is an antiferromagnet in 82 of 96, made strong magnets' net moments 14% too large on average, and gave moments to 13 of 22 that have no magnetic order. Its competing phases and elements may have used any of our builds. Put on one zero, their energies agreed within 0.13 meV per atom in nine of ten, but about one magnetic run in fifty ended in another state."}, "notes": ["The moments are spins alone, and a site's is that within a sphere whose radius is about 0.4 of its atom's shortest bond.", "Moments that are too large can reverse the polarisation's sign, as they do in iron.", "In our tests r²SCAN made most magnetic metals' net moments too large, a few by over half. A weak moment can be several times too large, and even a large one may not be real."], "caution": "Some of these results are doubtful; see the notes after them.", "structure": {"cell": {"a": 4.452, "b": 6.086, "c": 13.361}, "sites": [["Mg", "2a", 0, 0, 0], ["Mg", "4i", 0, 0, 0.3338], ["Mg", "4j", 0.5, 0, 0.1658], ["Ni", "2d", 0.5, 0, 0.5], ["Pd", "4h", 0, 0.2401, 0.5], ["Pd", "8l", 0, 0.2542, 0.164]], "relaxed_in": "r²SCAN", "starting_structure": "a calculated one from the Alexandria database"}, "values": {"magnetic_order": "ferromagnetic", "kind_of_order_is_decided_in_this_method": false, "net_moment_μB_per_formula_unit": 0.66, "magnetisation_T": 0.043, "site_moments_μB": {"Ni": 0.71}, "spin_polarisation_at_fermi_level_percent": -18, "list_of_orders": [{"order": "spins opposed in none of the Ni–Ni pairs at 4.46 Å, all at 6.06 Å and half at 7.68 Å", "energy_meV_per_magnetic_atom": -10.2}, {"order": "spins opposed in none of the Ni–Ni pairs at 4.46 Å, none at 6.06 Å and all at 7.68 Å", "energy_meV_per_magnetic_atom": -2.0}, {"order": "spins opposed in all of the Ni–Ni pairs at 4.46 Å, all at 6.06 Å and half at 7.68 Å", "energy_meV_per_magnetic_atom": -0.3}, {"order": "parallel spins (0.5 μB on Ni)", "energy_meV_per_magnetic_atom": 0}]}, "ground_state": {"method": "r²SCAN", "program": "dft", "energy_above_hull_meV_per_atom": 39}, "notes_on_the_results": {"notes": ["A second start reached a lower form with another magnetic state, so the kind of order isn't decided.", "By their coarse meshes of k-points, the list's energies can be several meV off.", "The polarisation is averaged over about 0.1 eV, and is negative since it favours the minority spin.", "In a separate calculation of its elastic constants at 0 K, a strain lowered the structure's energy, so it came out mechanically unstable. These values are for it undistorted.", "Started from a learned potential's guess instead, DFT relaxes the crystal into another form, with space group Immm and 15.11 Å³ per atom, which is 3 meV per atom lower. That form is antiferromagnetic, with moments of up to 0.82 μB within atomic spheres.", "The magnetic order is undecided, since the lowest states are too close to rank with confidence. One of them has opposed spins and no net moment, and the values are for another.", "This is the lowest state found from six collinear starts. The list's distances and energies, per Ni, are from rougher runs with fewer k-points, on the structure relaxed from parallel spins. With the two compared states relaxed and with the full k-points, the best other state lies 1.6 meV per Ni higher. The list leaves out further states, from +26 up."]}}